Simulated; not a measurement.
{"what": "Modifying a surface, as before an etch: added O, on bare Au(111)", "coverage": "24 O atoms in the cell, which is 27.5 per nm², or 2 for each (1×1) cell of the unreconstructed face", "series": "The coverage changes, through 1, 3, 4, 6, 9, 12, 18 and 24 in the cell.", "method": "Plane-wave PAW DFT in our DFT code, with a smooth cutoff centred on 570 eV, a shifted 4×4 mesh, a dipole correction, and Gaussian smearing of 0.2 eV, extrapolated to zero. Slabs and gases were relaxed in r²SCAN+rVV10. RPBE and rev-vdW-DF2 are single points on the r²SCAN+rVV10 structures and lattice, and of those only rev-vdW-DF2 has dispersion. The cell keeps the untreated lattice, so a modified layer can be strained. Energies have no zero-point, thermal or spin–orbit terms, and none is a barrier. Each slab's energy had a search for lower electronic states, spin-polarised ones included. Each gas is the lowest of a few shapes, in each functional's own lowest spin, which needn't be the measured ground state.", "starting_surface": "Au₆₀, over 87.4 Å². The slab was cut from the bulk crystal, with 5 atomic layers. The lowest 2 are held at the bulk's places. It lacks any reconstruction that needs a larger cell or another number of atoms, which the real clean face can have.", "search": "Basin hopping with short anneals, on the learned potentials PET-MAD-XS and PET-MAD-S (1.6), which have no spin, tried 20,650 structures, with the added atoms on the surface, in its bonds and beneath it. From the lowest, 200 more were tried on another learned potential. In at least one round the lowest there didn't count, as part of its layer had come off or stood too high. The lowest structures on like materials were also tried here, first on a learned potential. The surface's own atoms could move, but none was added or lost. A structure didn't count if a molecule had come off, if two like added atoms had bonded, if one lay among the held atoms, or if it stood over 6 Å above the starting top. DFT calculated 18 of them and relaxed 8, with PET-MAD-S choosing the optimiser's steps. DFT ranked them without spin, apart from the few that had a search for lower states. The lowest in this cell needn't be the real surface's form, nor one that it can reach.", "known_errors": "This kind's check against measurements passed for structures, and missed for energies and levels. In r²SCAN+rVV10, 25 bond lengths of adatoms on metals, Si and Ge were off by a mean 1.3% (0.03 Å), and the commonest site was right in all 30 layers, though for I on Ni(100) the lowest structure was a rebuilt one, and not the measured overlayer. It overbound H, O, Cl and I on metals by a mean 12% of the bond to the free atom (0.41 eV in 14 cases, against a mark of 8%), and by 28% in the four with a halogen. On those 14, rev-vdW-DF2 erred by 12% and RPBE by 5%. They take the lowest calculated coverage, which can be below the measured one. In r²SCAN+rVV10, eight changes of a work function, ionisation energy or electron affinity were off by a mean 38% (0.51 eV, against a mark of 25%), and 11 of 12 measured signs were right. The largest error was 87% (2.6 eV), for O on diamond, where the search found a rebuilt layer that the real surface needn't have. Against nine measured enthalpies of reactions among main-group gases, the bare electronic energies were off by a mean 2% (0.16 eV) in r²SCAN+rVV10, 8% in RPBE, 5% in rev-vdW-DF2 and 2% in HSE06. Against four of tungsten's fluorides, which also lack spin–orbit coupling, r²SCAN+rVV10 overbound by a mean 7% (0.9 eV). Removal energies haven't been checked against measurements, and aren't etch rates. They can jump by several eV between coverages, with how well the hole heals. Of about 1,600 whose remaining atoms another calculation also reached, a fifth were over 10% lower with the rest in its lowest known form. RPBE's removal energies can be far below the others'. In one test each on Si, TiN and HfO₂, relaxing the slabs in RPBE at its own volume raised them by 1, 5 and 19% (up to 0.65 eV), which closed under a fifth of that difference. A second search, twice as hard and from another seed, ended over 0.05 eV a cell above or below the first in 3 of 78 plain overlayers, and in 33 of 76 rebuilt layers. Those 33 differed by a median 3% of the mean reaction energy (0.04 eV), and four by over 10%. On the same structures and one k-point, VASP differed from our DFT code by a mean 0.7% in both 173 reaction energies (0.01 eV) and 100 removal energies (0.03 eV). Lower structures can still have been missed. A rebuilt layer's shift of levels depends on the structure that its search ended in, which all the methods share. In 76 such layers a second search moved it by a mean 22% (0.24 eV) in r²SCAN+rVV10, and by up to 2 eV, with a change of sign. It moved 78 plain overlayers' shifts by a mean 4%, and seven of those by 0.05 to 0.5 eV.", "lowest_structure_in_r²SCAN+rVV10": "Back bonds broken in the cell: 50. Added atoms that lie beneath a neighbour: 20. Atoms other than H, N, O, S and halogens that lie over 1.2 Å from the starting places that they best match: 16 Au (up to 3.8 Å; 8 lifted by over 1.5 Å, and at most 3.7). With so many moved, another matching of the atoms could give far fewer broken and new bonds.", "reaction_energies_eV (negative is downhill)": [{"reaction": "1/2 O₂(g) → O(surface)", "mean_from_the_starting_surface": {"r²SCAN+rVV10": -0.14, "RPBE": 0.26, "rev-vdW-DF2": -0.13}, "methods_on_its_sign": "they disagree, though the two with dispersion agree", "mean_from_18_to_24_in_the_cell": {"r²SCAN+rVV10": -0.01, "RPBE": 0.3, "rev-vdW-DF2": -0.02}}, {"reaction": "O(g) → O(surface)", "mean_from_the_starting_surface": {"r²SCAN+rVV10": -2.97, "RPBE": -2.63, "rev-vdW-DF2": -3.21}, "methods_on_its_sign": "they agree"}, {"reaction": "H₂O(g) → O(surface) + H₂(g)", "mean_from_the_starting_surface": {"r²SCAN+rVV10": 2.35, "RPBE": 2.62, "rev-vdW-DF2": 2.29}, "methods_on_its_sign": "they agree"}], "taking_off_an_atom": {"about": "The energy to take one atom of the surface into the gas, alone or with ligands from within 5 Å. PET-MAD-S ranked up to 12 unlike atoms that have enough within that reach, mostly with only their own and the nearest others, and DFT relaxed what the easiest of those left behind. That had no further search, so each value is an upper bound on its reaction's energy in this cell. A lone atom was taken from a modified site. Bonds and moves are net changes, since a like atom can drop into the hole. Only these products were tried.", "from_this_surface": [{"leaves_as": "Au(g)", "its_unpaired_electrons_in_r²SCAN+rVV10": 1, "energy_eV": {"r²SCAN+rVV10": 4.42, "RPBE": 2.93, "rev-vdW-DF2": 4.03}, "methods_on_the_sign": "they agree", "bonds_cut": {"Au–Au": 4, "Au–O": 4}, "net_bonds_gained_by_the_rest": {"Au–O": 1}, "atoms_tried": 5, "largest_move_of_the_rest_Å": 0.78}, {"leaves_as": "AuO(g)", "its_unpaired_electrons_in_r²SCAN+rVV10": 1, "energy_eV": {"r²SCAN+rVV10": 5.21, "RPBE": 3.32, "rev-vdW-DF2": 4.84}, "methods_on_the_sign": "they agree", "bonds_cut": {"Au–Au": 4, "Au–O": 5}, "net_bonds_gained_by_the_rest": {"Au–O": 1}, "its_ligands": "It had 1 of its 1 ligand already.", "atoms_tried": 5, "largest_move_of_the_rest_Å": 0.91}], "from_the_starting_surface": [{"leaves_as": "Au(g)", "its_unpaired_electrons_in_r²SCAN+rVV10": 1, "energy_eV": {"r²SCAN+rVV10": 4.62, "RPBE": 3.02, "rev-vdW-DF2": 4.09}, "methods_on_the_sign": "they agree", "bonds_cut": {"Au–Au": 9}, "atoms_tried": 1, "largest_move_of_the_rest_Å": 0.1}]}, "the_modified_layer": {"about": "All in r²SCAN+rVV10, as means over each group. For the surface's own atoms, two numbers are the values before and after the modification. Bonds are judged by distance. A back bond joins two of the starting surface's atoms, other than H and terminal groups, and counts as broken once it's 25% longer or another atom has gone into it. ICOHP (more negative for a stronger covalent bond, and not a bond energy) and the bond order ICOBI come from our DFT code's own, still provisional projection, and compare only between bonds of the same elements. Bader's charges are left out where their basins are in doubt. Löwdin's depend on the projection, and show only trends.", "added_atoms": [{"atoms": "20 O, bonded to 3 Au, with at least one of those over 0.6 Å above it", "height_over_those_Å": -0.08, "Bader_charge_e": -0.82, "Löwdin_charge_e": -0.79, "O–Au": {"length_Å": 2.043, "range_Å": [1.99, 2.23], "ICOHP_eV": -2.93, "ICOBI": 0.39}}, {"atoms": "4 O, bonded to 2 Au", "height_over_those_Å": 1.01, "Bader_charge_e": -0.7, "Löwdin_charge_e": -0.69, "O–Au": {"length_Å": 1.94, "ICOHP_eV": -4.02, "ICOBI": 0.6}}], "lowest_and_highest_added_atom_over_the_starting_top_Å": [-1.87, 4.67], "mean_distance_to_the_nearest_like_added_atom_Å": {"O": 2.56}, "the_surface's_atoms": [{"atoms": "4 Au, bonded to 1 O of the added atoms", "rise_Å": -0.1, "Bader_charge_e": [0.03, 0.21], "change_of_Löwdin_charge_e": 0.15, "back_bonds_an_atom": {"before": 12.0, "kept": 8.0, "broken": 4.0}, "kept_back_bonds": {"to": "Au", "length_Å": [2.896, 2.931], "ICOHP_eV": [-0.67, -0.67], "ICOBI": [0.093, 0.108]}}, {"atoms": "8 Au, bonded to 4 O of the added atoms", "rise_Å": 1.44, "Bader_charge_e": [-0.03, 1.14], "change_of_Löwdin_charge_e": 1.1, "back_bonds_an_atom": {"before": 9.0, "kept": 5.8, "broken": 3.2}, "kept_back_bonds": {"to": "Au", "length_Å": [2.904, 3.236], "ICOHP_eV": [-0.7, -0.1], "ICOBI": [0.112, 0.02]}}, {"atoms": "8 lifted Au, bonded to 4 O of the added atoms", "rise_Å": 2.59, "Bader_charge_e": [0.0, 1.08], "change_of_Löwdin_charge_e": 1.04, "back_bonds_an_atom": {"before": 10.5, "kept": 6.2, "broken": 4.2}, "kept_back_bonds": {"to": "Au", "length_Å": [2.904, 3.188], "ICOHP_eV": [-0.68, -0.15], "ICOBI": [0.101, 0.028]}}], "broken_back_bonds_in_the_cell": 50}, "levels_eV": {"work_function_before_and_after": {"r²SCAN+rVV10": [5.27, 6.76], "RPBE": [4.99, 6.43], "rev-vdW-DF2": [5.44, 6.83]}, "its_change": {"r²SCAN+rVV10": 1.49, "RPBE": 1.43, "rev-vdW-DF2": 1.39}}, "other_structures": {"others_that_r²SCAN+rVV10_relaxed_to_within_0.01_to_0.2_eV_a_cell": 4}, "structure": {"about": "Relaxed in r²SCAN+rVV10, in Cartesian Å, and without its 24 deepest atoms.", "cell": [[10.044, 0.0, 0.0], [-5.022, 8.698, 0.0], [0.0, 0.0, 29.0]], "added": ["O 0.61 6.11 16.14", "O 5.63 6.11 16.14", "O -1.90 5.45 16.14", "O 3.12 5.45 16.14", "O -2.31 7.81 14.05", "O 2.71 7.81 14.05", "O 0.21 8.17 14.03", "O 5.23 8.17 14.03", "O 5.21 3.80 14.01", "O 0.19 3.80 14.01", "O 7.73 3.43 14.00", "O 2.71 3.43 14.00", "O 2.38 1.21 11.86", "O 7.40 1.21 11.86", "O 4.89 1.62 11.84", "O -0.13 1.62 11.84", "O -0.10 6.04 11.81", "O 4.92 6.04 11.81", "O -2.62 5.62 11.80", "O 2.40 5.62 11.80", "O -0.65 4.04 9.61", "O 4.37 4.04 9.61", "O 1.86 3.20 9.60", "O 6.88 3.20 9.60"], "others": ["Au -0.89 6.78 15.14", "Au 4.13 6.78 15.14", "Au 6.63 4.79 15.12", "Au 1.61 4.79 15.12", "Au 3.81 0.34 12.94", "Au 8.84 0.34 12.94", "Au 1.28 2.51 12.93", "Au 6.30 2.51 12.93", "Au -3.69 6.93 12.91", "Au 1.33 6.93 12.91", "Au -1.21 4.72 12.90", "Au 3.82 4.72 12.90", "Au 8.47 2.54 10.62", "Au 3.45 2.54 10.62", "Au 5.97 4.70 10.60", "Au 0.95 4.70 10.60", "Au -4.18 7.29 9.03", "Au 0.84 7.29 9.03", "Au 3.35 8.66 9.03", "Au -1.67 8.66 9.03", "Au 5.78 1.37 8.98", "Au 0.76 1.38 8.98", "Au 3.28 5.87 8.98", "Au -1.74 5.87 8.98", "Au 7.50 4.31 6.77", "Au 2.48 4.31 6.77", "Au -0.03 2.94 6.77", "Au 4.99 2.94 6.77", "Au 5.04 5.74 6.75", "Au 0.02 5.74 6.75", "Au 2.53 1.51 6.74", "Au 7.55 1.51 6.74", "Au -2.53 7.23 6.67", "Au 2.50 7.23 6.67", "Au 10.03 0.02 6.67", "Au 5.00 0.02 6.67"]}, "run_times": ["r²SCAN+rVV10 relaxation of the starting surface in our DFT code, with other functionals' single points (60 atoms): 2,122 s on 16 vCPUs (Intel Xeon).", "r²SCAN+rVV10 relaxations of a gas in our DFT code, with other functionals' single points, 6 runs (1 to 3 atoms): 29 to 971 s each on 8 vCPUs (AMD EPYC, Intel Xeon).", "relaxations with the treatment undone, on the learned potential PET-MAD-S (1.6): 39 s on 32 vCPUs (Intel Xeon).", "r²SCAN+rVV10 relaxations of the surfaces that products leave behind, in our DFT code, with other functionals' single points, 2 runs (59 to 83 atoms): 1,053 to 3,535 s each on 32 vCPUs (AMD EPYC).", "basin hopping on the learned potentials PET-MAD-XS and PET-MAD-S (1.6), 2 runs (84 atoms): 2,280 to 2,650 s each on 16 vCPUs (AMD EPYC).", "random changes to structures, with no calculation: 6 s on 4 vCPUs (AMD EPYC).", "relaxations with a learned potential, and not DFT, 2 runs (84 atoms): 2 to 16 s each on one shared H100.", "r²SCAN+rVV10 relaxations of a coverage's candidates in our DFT code, with other functionals' single points (84 atoms): 5,780 s on 32 vCPUs (Intel Xeon)."]}